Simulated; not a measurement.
{"title": "Dissociative adsorption, on bare Cu(111): AlMe₃ monomer dissociates at its bond to Me", "sort": "dissociative adsorption", "process": "Steps of this sort occur in chemical vapour and atomic layer deposition. These molecules and this surface are one of many combinations that were calculated for comparison, and need not be a working process.", "equation": "AlMe₃ → AlMe₂* + Me*", "notation": "A star marks what is bound to the surface. Me is methyl. AlMe₃ arrives as a monomer. Such compounds can form dimers or chains, and the energies leave out what it takes to part those.", "surface": "bare Cu(111)", "molecules": ["AlMe₃, trimethylaluminium (TMA)"], "series": [{"series": "on several surfaces: AlMe₃ monomer dissociates at its bond to Me", "what_changes": "the surface", "here": "bare Cu(111)"}, {"series": "on bare Cu(111): MMe₃ dissociates at its bond to Me", "what_changes": "the central atom M", "here": "Al (monomer)"}, {"series": "on bare Cu(111): AlL₃ dissociates at its bond to L", "what_changes": "the ligand L", "here": "Me (monomer)"}, {"series": "on bare Cu(111): a precursor of Al dissociates at its bond to Me", "what_changes": "the rest of the precursor", "here": "AlMe₃ monomer"}, {"series": "on bare Cu(111): AlMe₃ monomer loses one Me after another, the first as it arrives from the gas", "what_changes": "the number of ligands already lost", "here": 0}], "method": {"slab": "The slab was cut from the bulk crystal, with 4 atomic layers. The lowest 2 are held at the bulk's places. The cell has r²SCAN+rVV10's own lattice constants. For this record DFT relaxed all but the 32 held atoms of the slab's 64 (Cu₆₄), in a periodic cell of 10.07 by 10.07 Å at 120° (0.88 nm²) that is 22.5 Å high.", "dft": "Plane-wave PAW DFT in our DFT code, with a cutoff of 510 eV (around which the plane waves fade out), a 4×4 mesh of k-points shifted from Γ by 0.5 and 0.5 of a step, Gaussian smearing of 0.2 eV and a dipole correction. Each gas is one molecule in a box, at the same cutoff. Structures were converged on r²SCAN+rVV10's own forces, to 0.03 eV/Å unless a doubt says otherwise, by our optimiser, in which a learned potential only chooses the next point. Each energy is then a single point with a search for lower electronic states, magnetic ones included. The values in rev-vdW-DF2 and RPBE are such single points on r²SCAN+rVV10's structures, and not those methods' own minima or saddles. RPBE has no dispersion term, so can put a state that dispersion binds, as it does a large adsorbed molecule, far too high.", "search": "Paths were searched with the potential PET-MAD (PET-MAD-S 1.6, learned from r²SCAN without spin), with D3(BJ) added. From 4 choices of reacting atoms it relaxed 200 poses with the bonds half made, tried to climb from 12 of them to saddles, and drove the bonds from 20 other starts, and found 23 paths, repeats included. The choices were of these sorts: over one Cu atom; with the molecule's Al brought to a Cu atom bonded to nine Cu, and its C to a Cu atom bonded to nine Cu. A second learned potential made 130 further searches for saddles and relaxed 200 poses of the adsorbed gas. The path that is given began as the second potential's proposal. 2 of the lowest paths were then tried in DFT. The record gives one that runs downhill from the gas if there is one, and otherwise the lowest, preferring those without side reactions. Each saddle has a negative curvature in DFT, and was followed down on both sides. A lower path, or another reaction altogether, may exist. Any barrier between the gas and the path's start wasn't searched for in DFT.", "zero_point_terms": "They are harmonic, from the vibrations of 15 atoms at and around the reacting bonds, with all the others held. Each is for r²SCAN+rVV10's own states, and needn't suit a method whose value is between others.", "warnings": "The optimiser's points go through the program's interface for dynamics, which can warn of a trajectory's energy whenever the search jumps to an unrelated structure. A real change of electronic state at a given structure shows against its single point, and is then listed as a doubt."}, "known_errors": ["This sort of step missed our check against measurements. Against 10 barriers from the gas to the dissociation of H₂, CH₄ and NH₃ on elemental metals, derived from experiments, r²SCAN+rVV10 was off by 0.34 eV on average (55% of their mean size), and too low in 9. Of 24 differences over 0.3 eV between those cases, r²SCAN+rVV10 had the right sign in 24, and was off by 0.26 eV (35%) on average. Most of the references are for a rigid face, where ours relaxes. That of H₂ on Ru is on the way in from the gas, where ours is a later saddle. No precursor was checked.", "In 97 random steps of this kind, searched with one potential, a second search with twice the tries found a path more than 0.1 eV lower, or one with no barrier, in 16, where barriers averaged 0.9 eV. Three slower ones hadn't ended, and neither search can find a mechanism that wasn't among its routes.", "On our structures, mostly of non-metals, VASP's single points repeated 133 of r²SCAN+rVV10's barriers to 0.008 eV on average (1% of their mean size), and 159 reaction energies to 0.012 eV (1%). A finer k-mesh moved such values by under 0.01 eV on average (under 1%), and by 0.17 eV at most.", "Energies are electronic ones, extrapolated to no smearing, with no zero-point, thermal or entropy terms and no spin–orbit coupling. They hold for this slab and coverage, and the slab's size wasn't varied for this case."], "reacting_bonds": {"site_and_mechanism": "with the molecule's Al brought to a Cu atom bonded to nine Cu, and its C to a Cu atom bonded to nine Cu", "bonds_to_break": ["Al65–C66"], "pairs_that_the_search_drew_together": ["Al65–Cu60", "C66–Cu59"]}, "outcome": "One saddle was found on the path.", "values": [{"quantity": "barrier", "definition": "The energy of the saddle less that of the path's start.", "eV": {"r²SCAN+rVV10": 0.17, "rev-vdW-DF2": 0.17, "RPBE": 0.17}, "agreement": "The slab's 2 methods with dispersion span 0.00 eV, or 0% of r²SCAN+rVV10's value.", "zero_point_term_to_add_eV": {"r²SCAN+rVV10": -0.02}}, {"quantity": "saddle's energy from the gas", "definition": "The energy of the saddle less that of the reactants apart. It's negative where the saddle lies below the gas's level.", "eV": {"r²SCAN+rVV10": -0.93, "rev-vdW-DF2": -0.57, "RPBE": 0.54}, "agreement": "The slab's 2 methods with dispersion agree on the sign, and span 0.36 eV, or 39% of r²SCAN+rVV10's value. RPBE, without dispersion, has the opposite sign to r²SCAN+rVV10.", "zero_point_term_to_add_eV": {"r²SCAN+rVV10": 0.0}}, {"quantity": "reverse barrier", "definition": "The energy of the saddle less that of the path's end.", "eV": {"r²SCAN+rVV10": 0.19, "rev-vdW-DF2": 0.14, "RPBE": 0.13}, "agreement": "The slab's 2 methods with dispersion span 0.05 eV, or 26% of r²SCAN+rVV10's value.", "zero_point_term_to_add_eV": {"r²SCAN+rVV10": 0.01}}, {"quantity": "largest rise", "definition": "Each method's own largest rise from one state to a later one, between the reactants and the products, among the states that it calculated. In r²SCAN+rVV10 it's from the path's start to the saddle.", "eV": {"r²SCAN+rVV10": 0.17, "rev-vdW-DF2": 0.17, "RPBE": 0.54}, "agreement": "The slab's 2 methods with dispersion span 0.00 eV, or 0% of r²SCAN+rVV10's value.", "zero_point_term_to_add_eV": {"r²SCAN+rVV10": -0.02}}, {"quantity": "adsorption energy", "definition": "The energy of the path's start less that of the reactants apart. It's negative where the gas binds, before it reacts. Only places near the reacting sites were searched.", "eV": {"r²SCAN+rVV10": -1.1, "rev-vdW-DF2": -0.74, "RPBE": 0.38}, "agreement": "The slab's 2 methods with dispersion agree on the sign, and span 0.36 eV, or 33% of r²SCAN+rVV10's value. RPBE, without dispersion, has the opposite sign to r²SCAN+rVV10.", "zero_point_term_to_add_eV": {"r²SCAN+rVV10": 0.02}}, {"quantity": "reaction energy", "definition": "The energy of the path's end less that of the reactants apart. It's negative where the step releases energy. The product is the minimum in which this path ends, and may not be the lowest.", "eV": {"r²SCAN+rVV10": -1.12, "rev-vdW-DF2": -0.71, "RPBE": 0.42}, "agreement": "The slab's 2 methods with dispersion agree on the sign, and span 0.41 eV, or 37% of r²SCAN+rVV10's value. RPBE, without dispersion, has the opposite sign to r²SCAN+rVV10.", "zero_point_term_to_add_eV": {"r²SCAN+rVV10": 0.0}}], "rate_constants": {"about": "log₁₀ of rates in s⁻¹ over one saddle at one site, by harmonic transition-state theory. Each takes its method's energies, and r²SCAN+rVV10's quantum vibrations of the atoms that the zero-point terms cover, with those under 50 cm⁻¹ raised to that. The spread is that of the methods with dispersion. It isn't the whole error, since tunnelling, other paths, anharmonic motion and the other atoms' entropy are left out. None is given where a barrier is too low for the theory, or from a molecule that the method binds by under 3kT. They haven't been checked against measurements, and aren't rates of growth or etching.", "tables": [{"of": "From the gas over the saddle. It's for a free site and an ideal gas at 1 Torr, and holds while adsorbed molecules mostly desorb again. None is given where they would mostly fill the site.", "rates": [{"celsius": 400, "log10_per_second": {"r²SCAN+rVV10": null, "rev-vdW-DF2": 4.2, "RPBE": -4.2}}]}, {"of": "From the path's start over the saddle. The molecule can desorb instead, so this doesn't rank gases by how readily they react.", "rates": [{"celsius": 100, "log10_per_second": {"r²SCAN+rVV10": 10.6, "rev-vdW-DF2": 10.7, "RPBE": null}, "spread_in_decades": 0.1}, {"celsius": 200, "log10_per_second": {"r²SCAN+rVV10": 11.1, "rev-vdW-DF2": 11.1, "RPBE": null}, "spread_in_decades": 0.0}, {"celsius": 300, "log10_per_second": {"r²SCAN+rVV10": 11.4, "rev-vdW-DF2": 11.4, "RPBE": null}, "spread_in_decades": 0.0}, {"celsius": 400, "log10_per_second": {"r²SCAN+rVV10": 11.6, "rev-vdW-DF2": 11.6, "RPBE": null}, "spread_in_decades": 0.0}]}, {"of": "Backwards from the path's end over the saddle.", "rates": [{"celsius": 100, "log10_per_second": {"r²SCAN+rVV10": 9.9, "rev-vdW-DF2": 10.6, "RPBE": 10.7}, "spread_in_decades": 0.7}, {"celsius": 200, "log10_per_second": {"r²SCAN+rVV10": 10.4, "rev-vdW-DF2": 11.0, "RPBE": 11.1}, "spread_in_decades": 0.6}, {"celsius": 300, "log10_per_second": {"r²SCAN+rVV10": 10.8, "rev-vdW-DF2": 11.3, "RPBE": 11.4}, "spread_in_decades": 0.5}, {"celsius": 400, "log10_per_second": {"r²SCAN+rVV10": 11.1, "rev-vdW-DF2": 11.5, "RPBE": 11.6}, "spread_in_decades": 0.4}]}]}, "notes": ["A separate search over sites and conformers found no product of this equation alone that lies more than 0.05 eV below this path's."], "states": {"about": "All of these are r²SCAN+rVV10's, unless a key names another method. An atom's number is its place in the cell, and a bonded neighbour is any atom within about 1.3 times the sum of the covalent radii, which at a saddle can be a mere contact. Energies count from the surface before the step, with any arriving gas far away. An imaginary wavenumber is from DFT's curvature along a direction that the optimiser's model gave, so its size is a lower limit. Bader's charges are left out where their basins were doubtful, and on a slab with covalent bonds between like atoms, where their signs can mislead. Löwdin's are on another scale, and are too positive by the electrons that their orbitals miss, as their mean shows. Where a molecule has no bound empty level, its LUMO is a state of its box. A d band's centre is taken from 10 eV below the Fermi level to 5 eV above. The dipole is the whole cell's, and is positive where its positive end is on top.", "in_order": [{"state": "the surface before the step", "is": "a minimum", "bonded_neighbours_Å": {"Cu59": "9 Cu at 2.50 to 2.52", "Cu60": "9 Cu at 2.50 to 2.52"}, "bader_charges_e": {"Cu59": -0.03, "Cu60": -0.03}, "loewdin_charges_e": {"Cu59": 0.2, "Cu60": 0.2, "mean of all atoms": 0.23}, "work_function_eV": 4.93, "d_band_centres_from_the_fermi_level_eV": {"Cu59": -2.64, "Cu60": -2.64}, "dipole_e_Å": 0.0}, {"state": "the arriving gas", "is": "a molecule of AlC₃H₉", "lengths_Å": {"Al65–C66": 1.95}, "bonded_neighbours_Å": {"Al65": "C66 1.95, C70 1.95, C74 1.95", "C66": "H69 1.09, H68 1.09, H67 1.10, Al65 1.95"}, "bader_charges_e": {"Al65": 2.35, "C66": -0.75}, "loewdin_charges_e": {"Al65": 1.21, "C66": -0.89, "mean of all atoms": 0.03}, "homo_lumo_gap_eV": {"r²SCAN+rVV10": 5.74}}, {"state": "the path's start", "is": "a minimum", "energy_eV": -1.1, "lengths_Å": {"Al65–C66": 2.12, "Al65–Cu60": 2.62, "C66–Cu59": 2.2}, "bonded_neighbours_Å": {"Cu59": "C66 2.20, Al65 2.53, 9 Cu at 2.55 to 2.66", "Cu60": "9 Cu at 2.49 to 2.56, Al65 2.62", "Al65": "C70 1.98, C74 1.98, C66 2.12, Cu59 2.53, Cu64 2.62, Cu60 2.62", "C66": "H68 1.09, H69 1.09, H67 1.11, Al65 2.12, Cu59 2.20"}, "loewdin_charges_e": {"Cu59": 0.46, "Cu60": 0.3, "Al65": 0.5, "C66": -0.86, "mean of all atoms": 0.19}, "work_function_eV": 4.54, "dipole_e_Å": 0.19, "other_bonds_since_the_reactants": "Cu59–Al65 and Cu64–Al65 formed"}, {"state": "the saddle", "is": "a saddle", "energy_eV": -0.93, "lengths_Å": {"Al65–C66": 2.8, "Al65–Cu60": 2.52, "C66–Cu59": 2.07}, "imaginary_wavenumber_per_cm": 73, "bonded_neighbours_Å": {"Cu59": "C66 2.07, 9 Cu at 2.47 to 2.64, Al65 2.64", "Cu60": "9 Cu at 2.48 to 2.56, Al65 2.52", "Al65": "C74 1.97, C70 1.97, Cu60 2.52, Cu64 2.57, Cu59 2.64", "C66": "H69 1.09, H67 1.10, H68 1.11, Cu59 2.07, Cu58 2.34"}, "bader_charges_e": {"Cu59": 0.01, "Cu60": -0.28, "Al65": 2.11, "C66": -0.39, "sum over the atoms from the gas": 0.25}, "loewdin_charges_e": {"Cu59": 0.48, "Cu60": 0.32, "Al65": 0.4, "C66": -0.91, "mean of all atoms": 0.19}, "work_function_eV": 4.51, "dipole_e_Å": 0.21, "other_bonds_since_the_reactants": "Cu58–C66 and Cu64–Al65 formed"}, {"state": "the path's end", "is": "a minimum", "energy_eV": -1.12, "lengths_Å": {"Al65–C66": 4.32, "Al65–Cu60": 2.52, "C66–Cu59": 2.22}, "bonded_neighbours_Å": {"Cu59": "C66 2.22, 9 Cu at 2.51 to 2.56", "Cu60": "9 Cu at 2.48 to 2.53, Al65 2.52", "Al65": "C74 1.97, C70 1.97, Cu61 2.49, Cu60 2.52, Cu64 2.83", "C66": "H69 1.10, H67 1.10, H68 1.10, Cu58 2.17, Cu63 2.21, Cu59 2.22"}, "bader_charges_e": {"Cu59": 0.14, "Cu60": -0.34, "Al65": 2.12, "C66": -0.42, "sum over the atoms from the gas": 0.26}, "loewdin_charges_e": {"Cu59": 0.39, "Cu60": 0.3, "Al65": 0.32, "C66": -0.95, "mean of all atoms": 0.19}, "work_function_eV": 4.48, "dipole_e_Å": 0.23, "other_bonds_since_the_reactants": "Cu58–C66, Cu61–Al65, Cu63–C66 and Cu64–Al65 formed"}]}, "structures": {"about": "Positions in Å of the reacting groups and the atoms that hold them, with the vacuum along +z. The slab is periodic in its plane, so two bonded atoms may be printed a cell apart. The minima and saddles are r²SCAN+rVV10's.", "the path's start": "Cu58 8.82 -0.74 12.11; Cu59 7.54 1.45 12.37; Cu60 6.28 3.66 12.14; Cu61 7.54 5.82 12.14; Cu63 10.09 1.45 12.11; Cu64 8.80 3.66 12.13; Al65 7.56 3.03 14.34; C66 7.56 0.92 14.50; H67 7.40 1.33 15.53; H68 8.51 0.39 14.57; H69 6.74 0.20 14.42; C70 9.25 3.63 15.18; H71 9.45 4.70 15.04; H72 10.13 3.08 14.86; H73 9.13 3.47 16.26; C74 5.88 3.72 15.14; H75 4.97 3.20 14.83; H76 5.98 3.57 16.23; H77 5.73 4.79 14.98", "the saddle": "Cu58 8.79 -0.70 12.20; Cu59 7.57 1.44 12.33; Cu60 6.29 3.65 12.12; Cu61 7.53 5.81 12.16; Cu63 10.10 1.48 12.11; Cu64 8.79 3.66 12.12; Al65 7.49 3.20 14.30; C66 8.04 0.46 14.09; H67 8.71 1.08 14.70; H68 8.52 -0.54 14.17; H69 7.09 0.33 14.60; C70 9.14 3.69 15.28; H71 9.21 4.78 15.35; H72 10.07 3.34 14.83; H73 9.08 3.29 16.30; C74 5.86 2.98 15.37; H75 5.15 2.26 14.96; H76 6.12 2.66 16.39; H77 5.34 3.93 15.45", "the path's end": "Cu58 8.80 -0.72 12.20; Cu59 7.54 1.45 12.23; Cu60 6.29 3.63 12.13; Cu61 7.55 5.83 12.11; Cu63 10.05 1.45 12.20; Cu64 8.77 3.69 12.16; Al65 7.16 4.64 14.27; C66 8.83 0.68 13.86; H67 9.71 1.18 14.29; H68 8.84 -0.34 14.28; H69 7.95 1.17 14.31; C70 8.69 4.00 15.33; H71 9.06 4.85 15.91; H72 9.55 3.60 14.77; H73 8.37 3.23 16.05; C74 5.67 5.30 15.38; H75 5.31 4.49 16.03; H76 6.03 6.10 16.04; H77 4.81 5.68 14.83"}, "run_times": ["search for the step's paths with the learned potential PET-MAD and D3(BJ) (77 atoms): 1,455 s on 16 vCPUs (Intel Xeon).", "first guesses at the step's saddles with the learned potential PET-MAD and D3(BJ) (77 atoms): 189 s on 16 vCPUs (AMD EPYC).", "searches for saddles and their ends with a learned potential, and not DFT, 3 runs (77 atoms): 9 to 116 s each on one shared H100.", "turning groups about their bonds, with no energies: 2 s on 4 vCPUs (AMD EPYC).", "relaxations with a learned potential, and not DFT, 2 runs (77 atoms): 24 to 41 s each on one shared H100.", "checks of the proposed structures with the learned potential PET-MAD and D3(BJ), 2 runs (77 atoms): 24 to 145 s each on 8 vCPUs (AMD EPYC).", "r²SCAN+rVV10 relaxation in our DFT code, with the learned potential PET-MAD choosing the steps, 8 runs (64 to 77 atoms): 60 to 524 s each on 16 vCPUs (AMD EPYC, Intel Xeon).", "r²SCAN+rVV10 single point in our DFT code, with a search for lower electronic states, 11 runs (64 to 77 atoms): 388 to 1,514 s each on 16 vCPUs (AMD EPYC, Intel Xeon).", "r²SCAN+rVV10 relaxation of a molecule in our DFT code, with the learned potential PET-MAD choosing the steps (13 atoms): 20 s on 8 vCPUs (AMD EPYC).", "r²SCAN+rVV10 single point of a molecule in our DFT code, with a search for lower electronic states (13 atoms): 33 s on 8 vCPUs (AMD EPYC).", "r²SCAN+rVV10 search for saddles and their ends in our DFT code, with the learned potential PET-MAD choosing the steps (77 atoms): 5,199 s on 16 vCPUs (AMD EPYC).", "search for the lowest product with the learned potential PET-MAD and D3(BJ) (77 atoms): 671 s on 16 vCPUs (AMD EPYC).", "rev-vdW-DF2 single point of a molecule in our DFT code, with a search for lower electronic states (13 atoms): 16 s on 8 vCPUs (AMD EPYC).", "RPBE single point of a molecule in our DFT code, with a search for lower electronic states (13 atoms): 9 s on 8 vCPUs (AMD EPYC).", "rev-vdW-DF2 single point in our DFT code, with a search for lower electronic states (64 atoms): 186 s on 16 vCPUs (AMD EPYC).", "RPBE single point in our DFT code, with a search for lower electronic states (64 atoms): 213 s on 16 vCPUs (AMD EPYC).", "rev-vdW-DF2 single points on 3 structures in our DFT code, with a search for lower electronic states (77 atoms): 1,541 s on 16 vCPUs (AMD EPYC).", "RPBE single points on 3 structures in our DFT code, with a search for lower electronic states (77 atoms): 1,831 s on 16 vCPUs (AMD EPYC).", "r²SCAN+rVV10 force constants by finite differences in our DFT code, 4 runs (64 to 77 atoms): 257 to 8,190 s each on 16 vCPUs (AMD EPYC, Intel Xeon).", "r²SCAN+rVV10 force constants by finite differences in our DFT code (13 atoms): 259 s on 8 vCPUs (AMD EPYC)."]}